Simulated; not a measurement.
{"formula": "MgWIr2", "space_group": "P4/mmm", "property": "orbital make-up of the electronic states", "method": {"name": "r²SCAN, with Löwdin's projections of the states", "program": "our DFT code", "known_error": "In our tests on 61 crystals, our DFT code and VASP agreed within 0.05 eV on a centre and 1 point on a share nine times in ten, but another choice of orbitals often changes a share by 10 to 60% of itself, and typically moves a centre by 0.1 eV, or by 0.3 for an early metal's d and 0.7 for a metal's p."}, "notes": ["Our DFT code projects the states on free atoms' orbitals, made orthogonal by Löwdin's method, and our own script averages over energy, so counts and shares are approximate.", "A shell's centre is the mean energy of the middle 80% of its filled states, over all its element's atoms, and its marks are the means around their 10% and 90% points. Its count includes its share of the bonds, so a formally empty shell has one too.", "Energies are from the Fermi level, and states are counted down to −12 eV, or −17 for W 5d. A shell may have gaps between its marks, so its centre is a mean and needn't be a level. Weight in a distant band can pull a mark far out, and the centre too.", "Densities of states are of both spins, and are converged to about 5%, except beside narrow peaks and in dips. Those at the Fermi level are averaged over about 0.1 eV, so beside a steep edge they take in its tail.", "The rest of the states lies in shells that aren't named, such as most elements' outer s, or in no orbital, as between the atoms. Most metals' empty p shells aren't projected on, so their neighbours' counts and shares take in part of that weight.", "These states are calculated without spin–orbit coupling, which would split Ir 5d and W 5d."], "structure": {"cell": {"a": 2.871, "c": 7.265}, "sites": [["Mg", "1a", 0, 0, 0], ["W", "1b", 0, 0, 0.5], ["Ir", "2h", 0.5, 0.5, 0.2566]], "relaxed_in": "r²SCAN", "starting_structure": "a calculated one from the Alexandria database"}, "values": {"filled_shells": {"W 5d": {"electrons_per_atom": 4.9, "centre_eV": -3.4, "lower_mark_eV": -6.0, "upper_mark_eV": -0.6}, "Ir 5d": {"electrons_per_atom": 8.1, "centre_eV": -3.08, "lower_mark_eV": -5.4, "upper_mark_eV": -1.0}}, "states_at_the_fermi_level_per_eV_per_atom": 0.45, "mean_states_per_eV_per_atom_in_ranges_from_the_fermi_level": {"−1.5 to 0 eV": 0.81, "−0.3 to 0 eV": 0.54, "0 to 0.3 eV": 0.4, "0 to 1.5 eV": 0.41}, "shares_at_the_fermi_level_percent": {"Ir 5d": 46, "W 5d": 37, "the rest": 17}, "states_at_the_fermi_level_per_eV_per_atom_of_its_element": {"W 5d": 0.68, "Ir 5d": 0.42}}, "ground_state": {"method": "r²SCAN", "program": "our DFT code", "energy_above_hull_meV_per_atom": 5, "magnetic_order": "none"}, "notes_on_the_results": {"notes": ["Within 1.5 eV of the Fermi level the density of states, per eV and atom and averaged over about 0.1 eV, is highest (0.99) at −0.65 eV. Within 1.5 eV of the Fermi level it is lowest (0.29) at +0.55 eV."]}, "run_times": {"this_property": ["Our DFT code, r²SCAN single point with density of states (4 atoms, 720 k-points, 4,761-point k-mesh for the density of states): 24 s on 4 vCPUs (AMD EPYC)."]}}